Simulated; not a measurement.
{"formula": "CuGaAl4", "space_group": "C2/m", "property": "relaxed structure and formation energy", "method": {"name": "r²SCAN", "program": "dft", "known_error": "On alloys and other crystals with few anions or none in our tests, it missed measured formation enthalpies by 0.05 eV per atom and volumes by 1.5% on average. Its competing phases and elements may have used any of our builds. Put on one zero, their energies agreed within 0.13 meV per atom in nine of ten, but about one magnetic run in fifty ended in another state."}, "notes": ["A learned potential took the relaxation's first steps, and DFT finished it. No distortion of lower symmetry was looked for, except any that an order of spins or orbitals brings, so the crystal may be unstable against one.", "The hull is built from a list of measured and predicted phases of these elements, in the same method. Most of those were relaxed by a learned potential and then loosely by DFT, which in a few left the potential's cell as it was.", "In our tests the cohesive energies of 22 transition metals missed by 0.4 eV per atom on average, and a compound carries its elements' errors in proportion.", "The states at the Fermi level are averaged over about 0.1 eV.", "A label such as Al1 counts that element's sites, in the structure's order.", "The formation energy is relative to fcc Cu, α-Ga and fcc Al.", "Our list of phases has no other structure of this formula, so none was compared."], "structure": {"cell": {"a": 14.17, "b": 2.859, "c": 4.77, "beta": 109.32}, "sites": [["Cu", "2a", 0, 0, 0], ["Ga", "2d", 0, 0.5, 0.5], ["Al", "4i", 0.1657, 0, 0.8373], ["Al", "4i", 0.3384, 0, 0.6729]], "relaxed_in": "r²SCAN", "before_relaxation": {"source": "a calculated one from the Alexandria database", "space_group": "C2/m", "cell": {"a": 13.863, "b": 2.969, "c": 4.923, "beta": 110.56}, "sites": [["Cu", "2a", 0, 0, 0], ["Ga", "2d", 0, 0.5, 0.5], ["Al", "4i", 0.165, 0, 0.8397], ["Al", "4i", 0.3375, 0, 0.674]]}}, "values": {"formation_energy_eV_per_atom": 0.006, "energy_above_hull_meV_per_atom": 112, "cohesive_energy_eV_per_atom": 3.51, "band_gap_eV": 0.0, "states_at_fermi_level_per_eV_per_atom": 0.33, "unenhanced_sommerfeld_coefficient_mJ_per_K2_per_mol_of_atoms": 0.78, "density_g_per_cm3": 4.39, "volume_Å3_per_atom": 15.2, "magnetic_order": "none", "dimensions_of_bonding": 3, "is_polar": false, "nearest_neighbours_Å": {"Ga–Al": 2.68, "Cu–Al": 2.71}, "neighbours": {"Cu": "6 Al at 2.71 Å, 4 Ga at 2.78 Å and 2 Cu at 2.86 Å [cuboctahedron]", "Ga": "6 Al (2 at 2.68 and 4 at 2.77 Å), 4 Cu at 2.78 Å and 2 Ga at 2.86 Å [cuboctahedron]", "Al1": "1 Cu at 2.71 Å, 9 Al at 2.76 to 2.86 Å and 2 Ga at 2.77 Å [cuboctahedron]", "Al2": "1 Ga at 2.68 Å, 2 Cu at 2.71 Å and 9 Al at 2.76 to 2.88 Å [cuboctahedron]"}, "lowest_mixture_of_other_formulas": [{"formula": "CuAl2", "space_group": "Fm-3m", "share_of_atoms": 0.5, "formation_energy_eV_per_atom": -0.211, "structure_is_from": "the Materials Project"}, {"formula": "Al", "share_of_atoms": 0.333}, {"formula": "Ga", "share_of_atoms": 0.167}], "energy_above_that_mixture_meV_per_atom": 112}, "notes_on_the_results": {"notes": ["No moments survive from a start with parallel spins."]}, "run_times": {"relaxation_and_ground_state": ["The learned potential PET-MAD, first guess at the structure, which DFT may not use (6 atoms): 10 s on 4 vCPUs (Intel Xeon).", "r²SCAN single point, 4 runs (6 atoms): from 10 s (135 k-points, spin-polarised) to 21 s (972 k-points) on 4 vCPUs (Intel Xeon), summing to 61 s.", "r²SCAN relaxation, 2 runs (6 atoms, 6 steps): 6 s (972 k-points) and 10 s (405 k-points) on 16 vCPUs.", "r²SCAN single point with band energies (6 atoms, 480 k-points, bands at 614 k-points): 8 s on 16 vCPUs (Intel Xeon).", "Together these used 11 vCPU-minutes."]}}